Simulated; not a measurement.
{"series": "Binding of C₃H₃N₂⁻, to give M(II) with 1 × imidazole, at a net charge of +1", "what_changes": "the element M", "about": "These values are gathered from the members' own records, and the series may have further members that aren't given here. A pair of members is compared in the methods that have both. The methods disagree on it if two put it in opposite orders, each by more than any stated margin, and it's otherwise too close to tell if one is within that margin. Signs are counted likewise. A percentage is null where the mean size is within the margin. Agreement between methods doesn't show that they're right.", "quantities": [{"quantity": "log₁₀ K of binding, with 12 outer waters", "methods_and_checks": ["Single points in def2-TZVPD and SMD water, with any CCSD(T) in a local approximation (DLPNO) and near its basis limit, on B3LYP-D4's structures and vibrations of the lowest forms that a learned potential proposed, at 25 °C. Any CCSD(T) has ωB97M-V's outer waters. All methods share their arrangements, which scatter by about 6 kJ/mol a solute, so small differences between members may be chance. Against 553 binding constants that were measured, or follow from measured constants, ωB97M-V's values with 12 outer waters were 2.5 powers of ten off on average (50% of their mean size), with a mean error of +1.8. The other methods' average misses were: PBE0-D3(BJ) 3.3, r²SCAN-D4 2.9, CCSD(T) 2.5 (on 131). Between like-charged cases that differ only in the ion or the ligand, the 2741 changes were off by 67% of their measured mean size, and 92% of the 1754 of a power of ten or more had the right sign. Within one oxidation state, the 2708 changes were off by 67% of their measured mean size, and 92% of the 1736 of a power of ten or more had the right sign. The check of ωB97M-V, whose marks were 2 powers of ten, 50% and 85%, was missed."], "members": [{"member": "Mn", "note": "[Mn(H₂O)₆]²⁺ + C₃H₃N₂⁻ ⇌ [Mn(C₃H₄N₂)(OH)(H₂O)₄]⁺ + H₂O.", "ωB97M-V": 9.9, "PBE0-D3(BJ)": 10.1, "r²SCAN-D4": 10.9}, {"member": "Fe", "note": "[Fe(H₂O)₆]²⁺ + C₃H₃N₂⁻ ⇌ [Fe(C₃H₄N₂)(OH)(H₂O)₄]⁺ + H₂O.", "ωB97M-V": 10.7, "PBE0-D3(BJ)": 10.9, "r²SCAN-D4": 12.2}, {"member": "Co", "note": "[Co(H₂O)₆]²⁺ + C₃H₃N₂⁻ ⇌ [Co(C₃H₄N₂)(OH)(H₂O)₄]⁺ + H₂O.", "ωB97M-V": 10.4, "PBE0-D3(BJ)": 10.3, "r²SCAN-D4": 11.2}, {"member": "Ni", "note": "[Ni(H₂O)₆]²⁺ + C₃H₃N₂⁻ ⇌ [Ni(C₃H₄N₂)(OH)(H₂O)₄]⁺ + H₂O.", "ωB97M-V": 12.5, "PBE0-D3(BJ)": 13.0, "r²SCAN-D4": 14.1}, {"member": "Cu", "note": "[Cu(H₂O)₆]²⁺ + C₃H₃N₂⁻ ⇌ [Cu(C₃H₄N₂)(OH)(H₂O)₃]⁺ + 2 H₂O.", "ωB97M-V": 14.9, "PBE0-D3(BJ)": 16.1, "r²SCAN-D4": 16.7}, {"member": "Zn", "note": "[Zn(H₂O)₆]²⁺ + C₃H₃N₂⁻ ⇌ [Zn(C₃H₄N₂)(OH)(H₂O)₃]⁺ + 2 H₂O.", "ωB97M-V": 11.7, "PBE0-D3(BJ)": 13.6, "r²SCAN-D4": 12.4, "CCSD(T)": 13.1}, {"member": "Ru", "note": "[Ru(H₂O)₆]²⁺ + C₃H₃N₂⁻ ⇌ [Ru(C₃H₄N₂)(OH)(H₂O)₄]⁺ + H₂O. Its record lists a doubt.", "ωB97M-V": 17.0, "PBE0-D3(BJ)": 19.3, "r²SCAN-D4": 21.1, "CCSD(T)": 18.0}, {"member": "Pd", "note": "[Pd(H₂O)₄]²⁺ + C₃H₃N₂⁻ ⇌ [Pd(C₃H₄N₂)(OH)(H₂O)₂]⁺ + H₂O. Its record lists a doubt.", "ωB97M-V": 22.6, "PBE0-D3(BJ)": 22.5, "r²SCAN-D4": 23.0, "CCSD(T)": 24.9}, {"member": "Cd", "note": "[Cd(H₂O)₇]²⁺ + C₃H₃N₂⁻ ⇌ [Cd(C₃H₄N₂)(OH)(H₂O)₄]⁺ + 2 H₂O.", "ωB97M-V": 10.8, "PBE0-D3(BJ)": 13.6, "r²SCAN-D4": 12.1, "CCSD(T)": 11.9}, {"member": "Sn", "note": "[Sn(H₂O)₅]²⁺ + C₃H₃N₂⁻ ⇌ [Sn(C₃H₄N₂)(OH)(H₂O)]⁺ + 3 H₂O.", "ωB97M-V": 17.5, "PBE0-D3(BJ)": 18.3, "r²SCAN-D4": 18.3, "CCSD(T)": 20.0}, {"member": "Pt", "note": "[Pt(H₂O)₄]²⁺ + C₃H₃N₂⁻ ⇌ [Pt(C₃H₄N₂)(OH)(H₂O)₂]⁺ + H₂O.", "ωB97M-V": 26.0, "PBE0-D3(BJ)": 26.1, "r²SCAN-D4": 26.6, "CCSD(T)": 27.9}, {"member": "Hg", "note": "[Hg(H₂O)₆]²⁺ + C₃H₃N₂⁻ ⇌ [Hg(C₃H₄N₂)(OH)(H₂O)₂]⁺ + 3 H₂O.", "ωB97M-V": 19.1, "PBE0-D3(BJ)": 21.9, "r²SCAN-D4": 20.3}, {"member": "Pb", "note": "[Pb(H₂O)₆]²⁺ + C₃H₃N₂⁻ ⇌ [Pb(C₃H₄N₂)(OH)(H₂O)₂]⁺ + 3 H₂O.", "ωB97M-V": 10.9, "PBE0-D3(BJ)": 10.7, "r²SCAN-D4": 11.0}], "agreement": {"margin": 0.5, "all methods": {"on_each_member's_sign": {"agree": 13, "disagree": 0}, "on_each_pair's_order": {"agree": 64, "disagree": 4, "too_close_to_tell": 10}}, "PBE0-D3(BJ) against ωB97M-V": {"on_each_member's_sign": {"agree": 13, "disagree": 0}, "on_each_pair's_order": {"agree": 67, "disagree": 2, "too_close_to_tell": 9}, "mean_difference": 0.954, "mean_absolute_difference_as_percent_of_the_mean_size": 6.8, "mean_absolute_difference_in_changes_between_members_as_percent_of_their_mean_size": 22.1}, "r²SCAN-D4 against ωB97M-V": {"on_each_member's_sign": {"agree": 13, "disagree": 0}, "on_each_pair's_order": {"agree": 66, "disagree": 1, "too_close_to_tell": 11}, "mean_difference": 1.22, "mean_absolute_difference_as_percent_of_the_mean_size": 8.2, "mean_absolute_difference_in_changes_between_members_as_percent_of_their_mean_size": 17.1}, "CCSD(T) against ωB97M-V": {"on_each_member's_sign": {"agree": 6, "disagree": 0}, "on_each_pair's_order": {"agree": 14, "disagree": 0, "too_close_to_tell": 1}, "mean_difference": 1.7, "mean_absolute_difference_as_percent_of_the_mean_size": 9.7, "mean_absolute_difference_in_changes_between_members_as_percent_of_their_mean_size": 10.6}}}, {"quantity": "log₁₀ K of binding, with no outer waters", "methods_and_checks": ["Single points in def2-TZVPD and SMD water, with any CCSD(T) in a local approximation (DLPNO) and near its basis limit, on B3LYP-D4's structures and vibrations of the lowest forms that a learned potential proposed, at 25 °C. Each species' form was chosen by ωB97M-V, allowing for outer waters, and so needn't be its lowest without them, or in another method. Against 553 binding constants that were measured, or follow from measured constants, ωB97M-V's values with no outer waters were 9.3 powers of ten off on average (185% of their mean size), with a mean error of +9.3. The other methods' average misses were: PBE0-D3(BJ) 10.0, r²SCAN-D4 10.1, LC-ωPBE-D3(BJ) 10.4, CCSD(T) 9.1 (on 188). Between like-charged cases that differ only in the ion or the ligand, the 2741 changes were off by 121% of their measured mean size, and 93% of the 1754 of a power of ten or more had the right sign. Within one oxidation state, the 2708 changes were off by 120% of their measured mean size, and 93% of the 1736 of a power of ten or more had the right sign. The check of ωB97M-V, whose marks were 2 powers of ten, 50% and 85%, was missed."], "members": [{"member": "Mn", "note": "[Mn(H₂O)₆]²⁺ + C₃H₃N₂⁻ ⇌ [Mn(C₃H₄N₂)(OH)(H₂O)₄]⁺ + H₂O.", "ωB97M-V": 8.0, "PBE0-D3(BJ)": 9.4, "r²SCAN-D4": 9.4, "LC-ωPBE-D3(BJ)": 10.3}, {"member": "Fe", "note": "[Fe(H₂O)₆]²⁺ + C₃H₃N₂⁻ ⇌ [Fe(C₃H₄N₂)(OH)(H₂O)₄]⁺ + H₂O.", "ωB97M-V": 10.8, "PBE0-D3(BJ)": 11.8, "r²SCAN-D4": 12.8, "LC-ωPBE-D3(BJ)": 12.9}, {"member": "Co", "note": "[Co(H₂O)₆]²⁺ + C₃H₃N₂⁻ ⇌ [Co(C₃H₄N₂)(OH)(H₂O)₄]⁺ + H₂O.", "ωB97M-V": 11.0, "PBE0-D3(BJ)": 11.6, "r²SCAN-D4": 12.4, "LC-ωPBE-D3(BJ)": 13.1}, {"member": "Ni", "note": "[Ni(H₂O)₆]²⁺ + C₃H₃N₂⁻ ⇌ [Ni(C₃H₄N₂)(OH)(H₂O)₄]⁺ + H₂O.", "ωB97M-V": 10.3, "PBE0-D3(BJ)": 11.3, "r²SCAN-D4": 11.6, "LC-ωPBE-D3(BJ)": 12.7}, {"member": "Cu", "note": "[Cu(H₂O)₆]²⁺ + C₃H₃N₂⁻ ⇌ [Cu(C₃H₄N₂)(OH)(H₂O)₃]⁺ + 2 H₂O.", "ωB97M-V": 18.1, "PBE0-D3(BJ)": 19.6, "r²SCAN-D4": 20.5, "LC-ωPBE-D3(BJ)": 22.2}, {"member": "Zn", "note": "[Zn(H₂O)₆]²⁺ + C₃H₃N₂⁻ ⇌ [Zn(C₃H₄N₂)(OH)(H₂O)₃]⁺ + 2 H₂O.", "ωB97M-V": 13.5, "PBE0-D3(BJ)": 14.7, "r²SCAN-D4": 13.5, "LC-ωPBE-D3(BJ)": 16.7, "CCSD(T)": 14.9}, {"member": "Ru", "note": "[Ru(H₂O)₆]²⁺ + C₃H₃N₂⁻ ⇌ [Ru(C₃H₄N₂)(OH)(H₂O)₄]⁺ + H₂O. Its record lists a doubt.", "ωB97M-V": 16.9, "PBE0-D3(BJ)": 19.7, "r²SCAN-D4": 21.3, "LC-ωPBE-D3(BJ)": 19.2, "CCSD(T)": 17.8}, {"member": "Pd", "note": "[Pd(H₂O)₄]²⁺ + C₃H₃N₂⁻ ⇌ [Pd(C₃H₄N₂)(OH)(H₂O)₂]⁺ + H₂O. Its record lists a doubt.", "ωB97M-V": 30.7, "PBE0-D3(BJ)": 32.9, "r²SCAN-D4": 33.8, "LC-ωPBE-D3(BJ)": 33.2, "CCSD(T)": 33.0}, {"member": "Cd", "note": "[Cd(H₂O)₇]²⁺ + C₃H₃N₂⁻ ⇌ [Cd(C₃H₄N₂)(OH)(H₂O)₄]⁺ + 2 H₂O.", "ωB97M-V": 11.5, "PBE0-D3(BJ)": 13.5, "r²SCAN-D4": 11.8, "LC-ωPBE-D3(BJ)": 14.8, "CCSD(T)": 12.6}, {"member": "Sn", "note": "[Sn(H₂O)₅]²⁺ + C₃H₃N₂⁻ ⇌ [Sn(C₃H₄N₂)(OH)(H₂O)]⁺ + 3 H₂O.", "ωB97M-V": 23.0, "PBE0-D3(BJ)": 24.0, "r²SCAN-D4": 23.0, "LC-ωPBE-D3(BJ)": 26.8, "CCSD(T)": 25.4}, {"member": "Pt", "note": "[Pt(H₂O)₄]²⁺ + C₃H₃N₂⁻ ⇌ [Pt(C₃H₄N₂)(OH)(H₂O)₂]⁺ + H₂O.", "ωB97M-V": 34.0, "PBE0-D3(BJ)": 36.5, "r²SCAN-D4": 37.1, "LC-ωPBE-D3(BJ)": 36.4, "CCSD(T)": 35.9}, {"member": "Hg", "note": "[Hg(H₂O)₆]²⁺ + C₃H₃N₂⁻ ⇌ [Hg(C₃H₄N₂)(OH)(H₂O)]⁺ + 4 H₂O.", "ωB97M-V": 29.7, "PBE0-D3(BJ)": 33.9, "r²SCAN-D4": 31.3, "LC-ωPBE-D3(BJ)": 35.2, "CCSD(T)": 36.0}, {"member": "Pb", "note": "[Pb(H₂O)₆]²⁺ + C₃H₃N₂⁻ ⇌ [Pb(C₃H₄N₂)(OH)(H₂O)₂]⁺ + 3 H₂O.", "ωB97M-V": 14.0, "PBE0-D3(BJ)": 15.4, "r²SCAN-D4": 14.4, "LC-ωPBE-D3(BJ)": 17.2, "CCSD(T)": 15.6}], "agreement": {"margin": 0.5, "all methods": {"on_each_member's_sign": {"agree": 13, "disagree": 0}, "on_each_pair's_order": {"agree": 68, "disagree": 4, "too_close_to_tell": 6}}, "PBE0-D3(BJ) against ωB97M-V": {"on_each_member's_sign": {"agree": 13, "disagree": 0}, "on_each_pair's_order": {"agree": 71, "disagree": 1, "too_close_to_tell": 6}, "mean_difference": 1.75, "mean_absolute_difference_as_percent_of_the_mean_size": 9.8, "mean_absolute_difference_in_changes_between_members_as_percent_of_their_mean_size": 10.8}, "r²SCAN-D4 against ωB97M-V": {"on_each_member's_sign": {"agree": 13, "disagree": 0}, "on_each_pair's_order": {"agree": 71, "disagree": 2, "too_close_to_tell": 5}, "mean_difference": 1.65, "mean_absolute_difference_as_percent_of_the_mean_size": 9.2, "mean_absolute_difference_in_changes_between_members_as_percent_of_their_mean_size": 15.7}, "LC-ωPBE-D3(BJ) against ωB97M-V": {"on_each_member's_sign": {"agree": 13, "disagree": 0}, "on_each_pair's_order": {"agree": 72, "disagree": 1, "too_close_to_tell": 5}, "mean_difference": 3.02, "mean_absolute_difference_as_percent_of_the_mean_size": 16.9, "mean_absolute_difference_in_changes_between_members_as_percent_of_their_mean_size": 10.8}, "CCSD(T) against ωB97M-V": {"on_each_member's_sign": {"agree": 8, "disagree": 0}, "on_each_pair's_order": {"agree": 25, "disagree": 1, "too_close_to_tell": 2}, "mean_difference": 2.24, "mean_absolute_difference_as_percent_of_the_mean_size": 10.3, "mean_absolute_difference_in_changes_between_members_as_percent_of_their_mean_size": 15.9}}}, {"quantity": "the product's shortest bond from the centre to that ligand, in Å", "methods_and_checks": ["B3LYP-D4 in C-PCM water, with no outer waters. Each species' form was chosen by ωB97M-V, allowing for outer waters, and so needn't be its lowest without them, or in another method."], "members": [{"member": "Mn", "note": "In [Mn(C₃H₄N₂)(OH)(H₂O)₄]⁺.", "B3LYP-D4": 2.171}, {"member": "Fe", "note": "In [Fe(C₃H₄N₂)(OH)(H₂O)₄]⁺.", "B3LYP-D4": 2.139}, {"member": "Co", "note": "In [Co(C₃H₄N₂)(OH)(H₂O)₄]⁺.", "B3LYP-D4": 2.091}, {"member": "Ni", "note": "In [Ni(C₃H₄N₂)(OH)(H₂O)₄]⁺.", "B3LYP-D4": 2.045}, {"member": "Cu", "note": "In [Cu(C₃H₄N₂)(OH)(H₂O)₃]⁺.", "B3LYP-D4": 1.986}, {"member": "Zn", "note": "In [Zn(C₃H₄N₂)(OH)(H₂O)₃]⁺.", "B3LYP-D4": 2.014}, {"member": "Ru", "note": "In [Ru(C₃H₄N₂)(OH)(H₂O)₄]⁺.", "B3LYP-D4": 2.032}, {"member": "Pd", "note": "In [Pd(C₃H₄N₂)(OH)(H₂O)₂]⁺.", "B3LYP-D4": 1.988}, {"member": "Cd", "note": "In [Cd(C₃H₄N₂)(OH)(H₂O)₄]⁺.", "B3LYP-D4": 2.228}, {"member": "Sn", "note": "In [Sn(C₃H₄N₂)(OH)(H₂O)]⁺.", "B3LYP-D4": 2.263}, {"member": "Pt", "note": "In [Pt(C₃H₄N₂)(OH)(H₂O)₂]⁺.", "B3LYP-D4": 1.988}, {"member": "Hg", "note": "In [Hg(C₃H₄N₂)(OH)(H₂O)]⁺.", "B3LYP-D4": 2.053}, {"member": "Pb", "note": "In [Pb(C₃H₄N₂)(OH)(H₂O)₂]⁺.", "B3LYP-D4": 2.456}]}]}